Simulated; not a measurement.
{"material": "amorphous Si₈₃Sr₁₇ oxynitride with 19% N", "family": "silicate, aluminate and oxynitride glasses", "design": {"Al": 0, "Mg": 0, "Sr": 17, "La": 0, "Y": 0, "Sc": 0, "Ta": 0, "Ti": 0, "nitrogen": 19}, "nominal_atomic_percent": {"Si": 31.07, "Sr": 6.36, "O": 50.68, "N": 11.89}, "method": "A learned potential (a NEP fitted to r²SCAN) cooled 16 melts of about 402 atoms from 4087 K at 7 K/ps in LAMMPS. Anions were kept from pairing in the melts, and any percentage of N in the name is of the anions. The densities and neighbours are the potential's, at 300 K, over the 16 that stayed amorphous. The mean coordination counts the anions around a cation, which lie within 2.1 Å of Si and 3.3 Å of Sr, or 0.1 Å more for nitrogen. The neighbours are counted in the same way. The rest are means over small cells, which the potential quenched faster. r²SCAN in the DFT code relaxed the atoms without spin, in a cell whose volume the potential had set, and HSE06 was run on the result. A gap lies between a cell's highest filled and lowest empty levels at Γ, so tail and defect states count. The formation energy is from the elements' crystals and O₂ and N₂ molecules, with no correction. The quench is many orders of magnitude faster than any real melt's, and the glass has no hydrogen or pores, so a deposited film may be denser or lighter. This composition may crystallise, unmix or lose nitrogen when it is really melted.", "check_against_measurements": {"summary": "This method's density was compared with 56 measurements on bulk silicate, aluminate and oxynitride glasses, of which 23 were new after the potential's last refit. It was 4% low on average and 11% low at worst, in the only glass with Ta, and a change between two glasses was off by 3.7% (root mean square). Only one glass had Ti, and every one with nitrogen also had Mg, Sr, Sc, Y or La. The number density is the same quantity over the known mean mass, so it has the same errors. No deposited film was compared, and nor was any gap, formation energy or coordination number.", "properties": {"density": {"bar": "met", "least_change_taken_as_resolved": "8%"}, "number density": {"bar": "met", "least_change_taken_as_resolved": "8%"}}}, "density_g_per_cm3": {"mean": 2.842, "standard_error": 0.014}, "atoms_per_nm3": {"mean": 71.095, "standard_error": 0.328}, "mean_coordination": {"mean": 4.482, "standard_error": 0.01}, "formation_energy_ev_per_atom": {"mean": -2.576, "standard_error": 0.007}, "r2scan_gap_ev": {"mean": 3.788, "standard_error": 0.187}, "hse06_gap_ev": {"mean": 4.714, "standard_error": 0.198}, "each_glass_density_g_per_cm3": [2.901, 2.854, 2.865, 2.831, 2.856, 2.9, 2.87, 2.749, 2.806, 2.787, 2.9, 2.938, 2.78, 2.827, 2.853, 2.757], "neighbours": {"Si": {"O": {"number": 3.032, "distance_angstrom": 1.641}, "N": {"number": 0.98, "distance_angstrom": 1.715}}, "Sr": {"O": {"number": 5.531, "distance_angstrom": 2.711}, "N": {"number": 1.247, "distance_angstrom": 2.772}}}, "small_cells": {"asked": 6, "relaxed": 6, "with_hse06": 6, "whose_relaxation_ended_early": 0, "with_crystalline_order": 0}, "run_times": ["a learned potential's quench at 7 K/ps in LAMMPS, 4 melts to a run, 4 runs (401 to 403 atoms): 2,801 to 2,922 s each on 4 vCPUs (Intel Xeon).", "a learned potential's quench of 6 small cells in LAMMPS (80 atoms): 290 s on 4 vCPUs (AMD EPYC).", "r²SCAN relaxation, 6 runs (80 to 85 atoms): 35 to 86 s each on 16 vCPUs (Intel Xeon).", "r²SCAN single point, 6 runs (80 to 85 atoms): 8 to 16 s each on 16 vCPUs (Intel Xeon).", "HSE06 single point, 6 runs (80 to 85 atoms): 19 to 34 s each on 16 vCPUs (Intel Xeon)."]}